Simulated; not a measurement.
{"formula": "BaCu(SO4)2", "space_group": "P-1", "property": "relaxed structure and formation energy", "method": {"name": "r²SCAN+U (U = 3 eV on Cu)", "program": "dft", "known_error": "On oxides, oxysalts and halides of mono- and divalent Cu in our tests, each left out of the fit of its elements' energies, it missed measured formation enthalpies by 0.02 eV per atom on average. Its competing phases and elements may have used any of our builds. Put on one zero, their energies agreed within 0.13 meV per atom in nine of ten, but about one magnetic run in fifty ended in another state."}, "notes": ["A learned potential took the relaxation's first steps, and DFT finished it. No distortion of lower symmetry was looked for, except any that an order of spins or orbitals brings, so the crystal may be unstable against one.", "The hull is built from a list of measured and predicted phases of these elements, in the same method. Most of those were relaxed by a learned potential and then loosely by DFT, which in a few left the potential's cell as it was.", "The energies of the metals with a U, and of O₂, F₂ and Cl₂, each have a shift that is fitted to measured formation enthalpies.", "A label such as O1 counts that element's sites, in the structure's order.", "The formation energy is relative to bcc Ba, Cu's fitted energy, orthorhombic S₈ and O₂'s fitted energy.", "Our list of phases has no other structure of this formula, so none was compared.", "Its gap is called direct or indirect in the zone of the magnetic cell, which is twice as large as the crystal's primitive cell and folds its bands.", "In our tests on ten oxides and oxychlorides of divalent Cu, the gap in r²SCAN with a U missed measured ones by 0.4 eV on average, and was from 1.0 too narrow to 0.4 too wide.", "r²SCAN+U can choose the wrong magnetic order, or give one to a crystal that really has none.", "With a U, an order of the d orbitals can distort a crystal far more than it really does."], "caution": "Some of these results are doubtful; see the notes after them.", "values": {"formation_energy_eV_per_atom": -1.913, "energy_above_hull_meV_per_atom": 27, "band_gap_eV": 2.36, "gap_is_direct": false, "least_direct_gap_eV": 2.38, "density_g_per_cm3": 4.27, "volume_Å3_per_atom": 12.72, "magnetic_order": "antiferromagnetic", "kind_of_order_is_decided_in_this_method": false, "net_moment_μB_per_formula_unit": 0.0, "dimensions_of_bonding": 3, "is_polar": false, "nearest_neighbours_Å": {"S–O": 1.46, "Cu–O": 1.99, "Ba–O": 2.85}, "neighbours": {"Ba": "12 O at 2.85 to 3.15 Å [distorted BaO₁₂ cuboctahedron]", "Cu": "6 O (2 at 1.99, 2 at 2.00 and 2 at 2.34 Å) [CuO₆ octahedron, uneven bonds, angles 86 to 94°]", "S": "4 O (1 at 1.46 and 3 at 1.49 Å)", "O1 and O2": "1 S at 1.49 Å, 1 Cu at 1.99 to 2.00 Å (S–O–Cu 130 to 134°) and 1 Ba at 3.05 to 3.15 Å", "O3": "1 S at 1.49 Å and 3 Ba (1 at 2.85, 1 at 2.87 and 1 at 2.88 Å)", "O4": "1 S at 1.46 Å, 1 Cu at 2.34 Å (S–O–Cu 132°) and 1 Ba at 2.93 Å"}, "shortest_distances_of_other_pairs_Å": {"Ba–S": 3.39}, "lowest_mixture_of_other_formulas": [{"formula": "BaSO4", "space_group": "Pnma", "share_of_atoms": 0.5, "formation_energy_eV_per_atom": -2.551, "structure_is_from": "the Materials Project"}, {"formula": "CuSO4", "space_group": "Pnma", "share_of_atoms": 0.5, "formation_energy_eV_per_atom": -1.33, "structure_is_from": "the Materials Project"}], "energy_above_that_mixture_meV_per_atom": 27}, "structure": {"cell": {"a": 4.776, "b": 4.896, "c": 7.843, "alpha": 88.21, "beta": 72.61, "gamma": 61.64}, "sites": [["Ba", "1a", 0, 0, 0], ["Cu", "1g", 0, 0.5, 0.5], ["S", "2i", 0.4972, 0.2596, 0.7282], ["O", "2i", 0.1756, 0.7417, 0.3343], ["O", "2i", 0.2431, 0.5175, 0.6621], ["O", "2i", 0.3731, 0.3271, 0.9286], ["O", "2i", 0.4622, 0.0458, 0.3212]], "relaxed_in": "r²SCAN+U (U = 3 eV on Cu)", "before_relaxation": {"source": "a calculated one from the Alexandria database", "space_group": "R-3", "cell": {"a": 4.929, "c": 22.616}, "sites": [["Ba", "3a", 0, 0, 0], ["Cu", "3b", 0, 0, 0.5], ["S", "6c", 0, 0, 0.242], ["O", "6c", 0, 0, 0.3086], ["O", "18f", 0.0164, 0.2966, 0.2225]]}}, "notes_on_the_results": {"notes": ["The lowest orders that were compared lie within 1 meV per magnetic atom of each other, so in this method the crystal would order only below about 10 K, if at all, unless other pairs of spins couple more strongly.", "The crystal's relaxation began in space group R-3 with 12 atoms in the primitive cell, and didn't keep that symmetry.", "Through its 12 O, Ba shares edges with 6 Ba and 6 S, and corners with 6 Cu. Through its 6 O, Cu shares corners with 6 Ba and 6 S. Through its 4 O, S shares edges with 3 Ba, and corners with 3 Cu.", "The magnetic order is undecided, since the lowest states are too close to rank with confidence.", "The gap depends on the order: in r²SCAN+U and on the same k-points, another state, with a net moment of 1.0 μB per formula unit, has a gap that is 0.11 eV narrower.", "Occupations of the d shells' natural orbitals, out of 1 for each spin, with U = 3 eV on Cu: Cu, majority 1.00 × 2, 0.99 × 3 and minority 1.00 × 2, 0.99 × 2, 0.24.", "The electrons with a U may settle in several states, and this is the lowest that a search found in this cell. The orbitals with a U have less symmetry than the starting structure, and the atoms were free to follow."]}, "run_times": {"relaxation_and_ground_state": ["The learned potential PET-MAD, first guess at the structure, which DFT may not use (12 atoms): 15 s on 4 vCPUs (AMD EPYC).", "r²SCAN+U single point (12 atoms, 64 k-points, spin-polarised): 19 s on 4 vCPUs (AMD EPYC).", "r²SCAN+U search for the lowest filling of the orbitals, 3 runs (spin-polarised, light settings): from 13 s (12 atoms, 18 k-points) to 57 s (12 atoms, 25 k-points) on 4 vCPUs (AMD EPYC), summing to 87 s.", "r²SCAN+U single point, 14 runs: from 11 s (12 atoms, 48 k-points, light settings) to 33 s (12 atoms, 64 k-points, spin-polarised) on 4 vCPUs (AMD EPYC), summing to 5.2 min.", "r²SCAN+U single point, 9 runs (spin-polarised): from 9 s (24 atoms, 24 k-points, light settings) to 33 s (24 atoms, 128 k-points) on 16 vCPUs (AMD EPYC), summing to 2.2 min.", "r²SCAN+U relaxation, 2 runs (12 atoms, spin-polarised, 13 steps): 27 s (75 k-points) and 44 s (64 k-points) on 16 vCPUs (AMD EPYC).", "r²SCAN+U single point with band energies, 2 runs (24 atoms, 128 k-points, spin-polarised): 33 s (bands at 56 k-points) and 61 s (bands at 128 k-points) on 16 vCPUs (AMD EPYC).", "Together these used 1.8 vCPU-hours."]}}